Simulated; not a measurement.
{"formula": "C8H6CdCl2N4", "space_group": "Cmcm", "property": "spin–orbit splittings at the band edges", "method": {"name": "r²SCAN with spin–orbit coupling", "program": "dft", "known_error": "In our tests on 11 semiconductors with no atom heavier than tellurium, r²SCAN's split-off energies were typically 5% under the measured ones (in Carrier and Wei, arXiv:cond-mat/0403409), while its gaps are usually too narrow, and its spin splittings have had only one test against measurement (Sakano et al., arXiv:1205.3005)."}, "notes": ["The bands, and so the gap, were made self-consistent with spin–orbit coupling, with no atom moved.", "The crystal has an inversion, which with time reversal keeps every level twofold, so no band's spins are split.", "The remaining notes are on the crystal's structure and ground state.", "The gap in r²SCAN+rVV10 is typically 20 to 30% too narrow, by our tests."], "values": {"r²SCAN_gap_without_the_coupling_eV": 2.14, "r²SCAN_gap_with_the_coupling_eV": 2.14, "valence_top_at": "Γ", "conduction_bottom_at": "Γ", "valence_spin_splitting_meV": 0, "valence_spin_splitting_coefficient_α_eV_Å": 0, "conduction_spin_splitting_meV": 0, "conduction_spin_splitting_coefficient_α_eV_Å": 0}, "structure": {"cell": {"a": 11.688, "b": 11.552, "c": 7.421}, "sites": [["Cd", "4c", 0, 0.0103, 0.25], ["C", "8g", 0.063, 0.4893, 0.25], ["C", "8g", 0.1269, 0.3881, 0.25], ["C", "8g", 0.1262, 0.5929, 0.25], ["C", "8g", 0.2452, 0.3984, 0.25], ["N", "8g", 0.2015, 0, 0.25], ["N", "8g", 0.2394, 0.5982, 0.25], ["H", "8g", 0.0844, 0.6766, 0.25], ["H", "8g", 0.0894, 0.3025, 0.25], ["H", "8g", 0.2003, 0.8229, 0.25], ["Cl", "8f", 0, 0.161, 0.5091]], "relaxed_in": "r²SCAN+rVV10", "starting_structure": "a measured one from the Crystallography Open Database"}, "ground_state": {"method": "r²SCAN+rVV10", "program": "dft", "energy_above_hull_meV_per_atom": 308, "magnetic_order": "none"}, "notes_on_the_results": {"notes": ["Without the coupling, neither edge is a threefold level that lies clear of the other bands, so no split-off energy is given."]}, "run_times": {"this_property": ["r²SCAN single point (42 atoms, 3×3×3 k-mesh): 11 s on 4 vCPUs (AMD EPYC).", "r²SCAN single point (42 atoms, 96 k-points): 16 s on 16 vCPUs (AMD EPYC).", "r²SCAN single point with band energies, 2 runs (42 atoms, 3×3×3 k-mesh): 7 s (bands at 4 k-points) and 14 s (bands at 43 k-points) on 16 vCPUs (AMD EPYC).", "r²SCAN+SOC single point with band energies (42 atoms, 3×3×3 k-mesh, with a search for the band edges over many further k-points): 66 s on 16 vCPUs (AMD EPYC).", "Together these used 28 vCPU-minutes."]}}